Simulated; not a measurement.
{"formula": "RbCeMgBr6", "space_group": "P-31c", "property": "orbital make-up of the electronic states", "method": {"name": "r²SCAN+U (U = 1 eV on Ce), with Löwdin's projections of the states", "program": "dft", "known_error": "We haven't tested it with a U on an f shell, and without a U another choice of orbitals often changes a share by 10 to 60% of itself, and typically moves a centre by 0.1 eV, or by 0.3 for an early metal's d and 0.7 for a metal's p."}, "notes": ["The DFT code projects the states on free atoms' orbitals, made orthogonal by Löwdin's method, and our own script averages over energy, so counts and shares are approximate.", "A shell's centre is the mean energy of the middle 80% of its filled states, over all its element's atoms, and its marks are the means around their 10% and 90% points. Its count includes its share of the bonds, so a formally empty shell has one too.", "Energies are from the valence-band top, and states are counted down to −12 eV, or −17 for Rb 4p, Ce 5d and Br 4p. A shell may have gaps between its marks, so its centre is a mean and needn't be a level. Weight in a distant band can pull a mark far out, and the centre too.", "The U lowers the filled states of the shell that it acts on and raises the empty ones, so these figures depend on its size.", "The shares of the highest filled and the lowest empty state are means over any states that are degenerate with them. Those within 0.3 eV can differ, since a flatter band nearby can outweigh that state.", "The rest of the states lies in shells that aren't named, such as most elements' outer s, or in no orbital, as between the atoms. Most metals' empty p shells aren't projected on, so their neighbours' counts and shares take in part of that weight.", "The d shell of Ce is wide enough to take in part of the neighbours' states, so its weight in the filled states can be too high.", "These states are calculated without spin–orbit coupling, which would split Br 4p, Ce 4f and Rb 4p.", "The remaining notes are on the crystal's structure and ground state.", "In our tests on UO₂, CeO₂ and CeF₃, the gap in r²SCAN+U was about 1 to 3 eV too narrow (against the measured gaps in Chen and Kaltsoyannis, J. Phys. Chem. C 126, 11426, 2022; Lukens et al., Chemical Science, 2023; and Itoh et al., Journal of Luminescence, 2009).", "r²SCAN+U can choose the wrong magnetic order, or give one to a crystal that really has none."], "caution": "The crystal's structure or ground state is in some doubt; see the notes after the results.", "values": {"filled_shells": {"Rb 4p": {"electrons_per_atom": 6.0, "centre_eV": -10.31, "lower_mark_eV": -10.3, "upper_mark_eV": -10.3}, "Ce 5d": {"electrons_per_atom": 1.6, "centre_eV": null, "lower_mark_eV": null, "upper_mark_eV": -1.9}, "Ce 4f": {"electrons_per_atom": 1.2, "centre_eV": -0.13, "lower_mark_eV": -1.8, "upper_mark_eV": 0.0}, "Br 4p": {"electrons_per_atom": 5.5, "centre_eV": -2.32, "lower_mark_eV": -3.4, "upper_mark_eV": -1.6}}, "shares_within_0.3_eV_of_the_valence_band_top_percent": {"Ce 4f": 100}, "shares_within_0.3_eV_of_the_conduction_band_bottom_percent": {"Ce 4f": 96, "Br 4p": 3, "the rest": 1}, "shares_of_the_highest_filled_state_percent": {"Ce 4f": 100}, "shares_of_the_lowest_empty_state_percent": {"Ce 4f": 96, "Br 4p": 2, "Ce 5d": 1, "the rest": 1}, "other_spins_edge_below_the_valence_band_top_eV": 1.45, "other_spins_edge_above_the_conduction_band_bottom_eV": 0.85, "top_and_bottom_have_opposite_spins": false}, "structure": {"cell": {"a": 7.298, "c": 14.984}, "sites": [["Rb", "2b", 0, 0, 0], ["Ce", "2c", "1/3", "2/3", 0.25], ["Mg", "2d", "2/3", "1/3", 0.25], ["Br", "12i", 0.0238, 0.3806, 0.6437]], "relaxed_in": "r²SCAN+U (U = 1 eV on Ce)", "starting_structure": "a calculated one from the Alexandria database"}, "ground_state": {"method": "r²SCAN+U", "program": "dft", "energy_above_hull_meV_per_atom": 32, "magnetic_order": "ferromagnetic", "kind_of_order_is_decided_in_this_method": false}, "notes_on_the_results": {"notes": ["Part of Ce 5d lies far down, among the s bands, which pull its lower mark down to −14.2 eV, and can pull its centre too, which comes out at −3.95 eV, so neither is given as a value.", "The highest energy at which Rb 4p holds most of the states is −10.26 eV, and the next band begins 6.05 eV above that.", "The remaining notes are on the crystal's structure and ground state.", "The magnetic order is undecided, since the lowest states are too close to rank with confidence. The spins lie 7.3 Å or more apart and hardly couple, so they would be paramagnetic at all but the lowest temperatures.", "The electrons with a U may settle in several states, and this is the lowest that a search found in this cell."]}, "run_times": {"this_property": ["r²SCAN+U single point with density of states (18 atoms, 48 k-points, 324-point k-mesh for the density of states, spin-polarised): 83 s on 16 vCPUs (Intel Xeon)."]}}